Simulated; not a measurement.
{"formula": "Ti2AsSe2", "space_group": "R-3m", "property": "orbital make-up of the electronic states", "method": {"name": "r²SCAN+rVV10, with Löwdin's projections of the states", "program": "our DFT code", "known_error": "In our tests on 61 crystals, our DFT code and VASP agreed within 0.05 eV on a centre and 1 point on a share nine times in ten, but another choice of orbitals often changes a share by 10 to 60% of itself, and typically moves a centre by 0.1 eV, or by 0.3 for an early metal's d and 0.7 for a metal's p."}, "notes": ["Our DFT code projects the states on free atoms' orbitals, made orthogonal by Löwdin's method, and our own script averages over energy, so counts and shares are approximate.", "A shell's centre is the mean energy of the middle 80% of its filled states, over all its element's atoms, and its marks are the means around their 10% and 90% points. Its count includes its share of the bonds, so a formally empty shell has one too.", "Energies are from the Fermi level, and states are counted down to −17 eV. A shell may have gaps between its marks, so its centre is a mean and needn't be a level. Weight in a distant band can pull a mark far out, and the centre too.", "Densities of states are of both spins, and are converged to about 5%, except beside narrow peaks and in dips. Those at the Fermi level are averaged over about 0.1 eV, so beside a steep edge they take in its tail.", "The rest of the states lies in shells that aren't named, such as most elements' outer s, or in no orbital, as between the atoms. Most metals' empty p shells aren't projected on, so their neighbours' counts and shares take in part of that weight.", "These states are calculated without spin–orbit coupling, which would split Se 4p."], "values": {"filled_shells": {"Ti 3d": {"electrons_per_atom": 2.8, "centre_eV": -2.97, "lower_mark_eV": null, "upper_mark_eV": -0.5}, "As 4s": {"electrons_per_atom": 1.6, "centre_eV": -11.96, "lower_mark_eV": -12.6, "upper_mark_eV": -10.1}, "As 4p": {"electrons_per_atom": 3.9, "centre_eV": -4.03, "lower_mark_eV": -5.7, "upper_mark_eV": -1.9}, "Se 4p": {"electrons_per_atom": 4.4, "centre_eV": -3.21, "lower_mark_eV": -5.0, "upper_mark_eV": -1.7}}, "states_at_the_fermi_level_per_eV_per_atom": 0.5, "mean_states_per_eV_per_atom_in_ranges_from_the_fermi_level": {"−1.5 to 0 eV": 0.25, "−0.3 to 0 eV": 0.38, "0 to 0.3 eV": 0.49, "0 to 1.5 eV": 1.19}, "shares_at_the_fermi_level_percent": {"Ti 3d": 78, "Se 4p": 15, "As 4p": 3, "As 4s": 1, "the rest": 3}, "states_at_the_fermi_level_per_eV_per_atom_of_its_element": {"Ti 3d": 0.97, "As 4s": 0.014, "As 4p": 0.084, "Se 4p": 0.18}}, "structure": {"cell": {"a": 3.579, "c": 27.158}, "sites": [["Ti", "6c", 0, 0, 0.3893], ["As", "3a", 0, 0, 0], ["Se", "6c", 0, 0, 0.222]], "relaxed_in": "r²SCAN+rVV10", "starting_structure": "a calculated one from the Alexandria database"}, "ground_state": {"method": "r²SCAN+rVV10", "program": "our DFT code", "energy_above_hull_meV_per_atom": 29, "magnetic_order": "none"}, "notes_on_the_results": {"notes": ["Part of Ti 3d lies far down, among the s bands, which pull its lower mark down to −7.0 eV, so that isn't given as a value.", "Within 1.5 eV of the Fermi level the density of states, per eV and atom and averaged over about 0.1 eV, is highest (2.69) at the upper end of that range. Within 1.5 eV of the Fermi level it is lowest (0.15) at −0.90 eV."]}, "run_times": {"this_property": ["Our DFT code, r²SCAN+rVV10 single point with density of states (5 atoms, 12×12×12 k-mesh, 21×21×21 k-mesh for the density of states): 23 s on 16 vCPUs (AMD EPYC)."]}}